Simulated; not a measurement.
{"formula": "Nb3Sn", "space_group": "Pm-3n", "property": "the elastic constants, and the bulk, shear and Young's moduli", "method": {"name": "small strains, starting from the crystal as relaxed in rev-vdW-DF2", "program": "VASP 6.6.1", "run_in": "rev-vdW-DF2", "as_run": ["VASP strained the relaxed crystal, in rev-vdW-DF2."], "in_general": "The cell is strained slightly along each independent direction, its atoms are relaxed, and the elastic constants are read from the stresses, in the ground state's own method and magnetic order. The moduli are Hill's means for a dense polycrystal at 0 K. They say how a perfect crystal gives at first, and nothing of when it yields or breaks. Our DFT code, VASP or ABINIT gives the forces and stresses, and our own scripts fit the constants to them. Outside our DFT code they also relax the atoms, and they correct VASP's stress for its cutoff."}, "notes": ["VASP strained the relaxed crystal, in rev-vdW-DF2."], "structure": {"cell": {"a": 5.288}, "sites": [["Nb", "6c", 0.25, 0, 0.5], ["Sn", "2a", 0, 0, 0]], "relaxed_in": "rev-vdW-DF2", "starting_structure": "a measured one from the Crystallography Open Database"}, "values": {"bulk_modulus_in_GPa": 171, "shear_modulus_in_GPa": 33, "Young's_modulus_in_GPa": 93}, "notes_on_the_results": {"notes": ["Elastic constants in GPa (atoms relaxed under strains of about 2%): C₁₁ = 228, C₁₂ = 143, C₄₄ = 27.5.", "A polycrystal, by Hill's mean: bulk modulus 171 GPa, shear modulus 32.9 GPa, Young's modulus 92.7 GPa, Poisson's ratio 0.41."]}, "run_times": {"this_calculation": ["The learned potential PET-OMat, finite-difference Hessian to precondition DFT's relaxation, 2 runs (8 atoms): 8 s each on 4 vCPUs (Intel Xeon).", "VASP, rev-vdW-DF2 relaxation in a fixed cell for the elastic constants, 2 runs (8 atoms, 13×13×13 k-mesh, 6 steps): 49 to 52 min each on 16 vCPUs (AMD EPYC).", "Together these used 27 vCPU-hours."]}}